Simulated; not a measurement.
{"formula": "PrPd2Ge", "space_group": "Pnma", "property": "plasma frequency and Fermi velocity", "method": {"name": "r²SCAN", "program": "Our DFT code and BoltzTraP2 26.3.1", "known_error": "In our tests on 28 metals, its plasma frequencies missed the measured ones by 13% in the median and were mostly too high, most of all in the magnets Fe and FeSn, at 1.7 and 2.6 times the measured."}, "notes": ["BoltzTraP2 interpolated the bands from 2040 irreducible k-points. The sums over the Fermi surface are at 300 K, without spin–orbit coupling. The plasma frequency is Drude's, unscreened. All electrons are taken to have one mean free path λ, which isn't calculated. Correlations that make electrons heavier are left out.", "The remaining notes are on the crystal's structure and ground state.", "Pr is calculated as trivalent, with its 4f electrons held in the core, so their moment and levels are left out. Its PAW file is pslibrary's, regenerated with an added f projector that was set by agreement with VASP."], "structure": {"cell": {"a": 7.683, "b": 7.02, "c": 5.77}, "sites": [["Pr", "4c", 0.033, 0.25, 0.15], ["Pd", "8d", 0.1761, 0.0526, 0.5891], ["Ge", "4c", 0.3763, 0.25, 0.8482]], "relaxed_in": "r²SCAN", "starting_structure": "a calculated one from the Materials Project"}, "values": {"plasma_frequency_eV": 2.3, "rms_fermi_velocity_1e5_m_per_s": 3.16, "resistivity_times_mean_free_path_1e-16_ohm_m2": 31.2, "lowest_plasma_frequency_eV": 1.74, "highest_plasma_frequency_eV": 2.57, "resistivity_times_mean_free_path_along_best_axis_1e-16_ohm_m2": 25.0, "resistivity_times_mean_free_path_along_worst_axis_1e-16_ohm_m2": 56.9}, "ground_state": {"method": "r²SCAN", "program": "our DFT code", "energy_above_hull_meV_per_atom": 0, "magnetic_order_without_4f_moments": "none"}, "notes_on_the_results": {"notes": ["The plasma frequency is 2.57 eV along a, 2.50 along b and 1.74 along c, with a root mean square of 2.30. On their own k-mesh, these sums have 0.40 states per eV and atom at the Fermi level.", "The resistivity times λ is 25.0 × 10⁻¹⁶ Ω m² along a, 25.9 along b and 56.9 along c, with a harmonic mean of 31.2."]}, "run_times": {"this_property": ["Our DFT code, r²SCAN single point with band energies, 11 runs (16 atoms, 160 k-points): from 15 s (bands at 54 k-points) to 55 s (bands at 777 k-points) on 16 vCPUs (AMD EPYC), summing to 7.0 min.", "BoltzTraP2, band interpolation and Boltzmann transport, 5 runs (16 atoms, 7 bands): from 2 s (54 irreducible k-points) to 19 s (2,040 irreducible k-points) on 4 vCPUs (Intel Xeon), summing to 31 s.", "Together these used 1.9 vCPU-hours."]}}